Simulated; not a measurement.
{"formula": "BaAlNpO6", "space_group": "P312", "property": "Mössbauer parameters", "of": {"nucleus": "237Np"}, "method": {"name": "r²SCAN", "program": "dft", "known_error": "In our tests its isomer shifts missed 6 measured ones by 6 mm/s on average, of a range of 92."}, "notes": ["The parameters are for atoms at rest. They are calculated with harder PAW data than usual. Velocities are for the γ ray of 59.54 keV. The coupling is eQVzz, for the ground level's tabulated quadrupole moment Q of +3886 mb (Stone, IAEA, INDC(NDS)-0833, 2021).", "The isomer shift is against NpAl₂, from the density at the nucleus by a straight line that is fitted to the measured shifts of 6 sites. So few sites, of which only one is in a metal, make the known error itself unsure. The one of Np(VI) was missed by 16 mm/s when it was left out of the fit. We haven't compared this nucleus's calculated couplings with measured ones.", "Spin–orbit coupling is left out, which can move the gradients at and beside Np. In our tests it moved some heavy elements' by next to nothing, and Bi's in Bi₂Se₃ by over half.", "The remaining notes are on the crystal's structure and ground state.", "Where empty 5f levels set the gap, that in r²SCAN can be far narrower than a hybrid functional's, and we haven't tested it against measurement.", "With spin–orbit coupling a gap in r²SCAN is usually too narrow, so it needn't be nearer the real one than the gap without."], "structure": {"cell": {"a": 5.257, "c": 5.779}, "sites": [["Ba", "1a", 0, 0, 0], ["Al", "1d", "1/3", "2/3", 0.5], ["Np", "1f", "2/3", "1/3", 0.5], ["O", "6l", 0.0134, 0.3881, 0.6878]], "relaxed_in": "r²SCAN", "starting_structure": "a calculated one from the Alexandria database"}, "values": {"sites": {"Np": {"isomer_shift_mm_per_s": -80, "quadrupole_coupling_mm_per_s": 49.22, "Vzz_1e21_V_per_m2": 25.2, "asymmetry": 0, "Vzz_axis": "along c"}}}, "ground_state": {"method": "r²SCAN", "program": "dft", "energy_above_hull_meV_per_atom": 142, "magnetic_order": "none"}, "run_times": {"this_property": ["r²SCAN single point with electric field gradients (9 atoms, 7×7×7 k-mesh, 800 eV cutoff): 55 s on 4 vCPUs (Intel Xeon)."]}}